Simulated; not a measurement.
{"formula": "RuOsTe4", "space_group": "P2/m", "property": "electric field gradients and quadrupole couplings", "method": {"name": "r²SCAN", "program": "dft", "known_error": "These runs use's own PAW data, which differ from the ground state's."}, "notes": ["The gradients are for atoms at rest. Vzz is the tensor's principal value of largest size. A coupling is the size of eQVzz/h, for the isotope's tabulated quadrupole moment Q (Stone, IAEA, INDC(NDS)-0833, 2021). A site's number counts its element's sites in the structure's order.", "Spin–orbit coupling is left out, which can move the gradients at and beside Os and Te. In our tests it moved some heavy elements' by next to nothing, and Bi's in Bi₂Se₃ by over half.", "We haven't compared a gradient at Os with measurement, so the known error doesn't cover it."], "caution": "Some of these results are doubtful; see the notes after them.", "structure": {"cell": {"a": 5.328, "b": 4.056, "c": 6.439, "beta": 89.97}, "sites": [["Ru", "1a", 0, 0, 0], ["Os", "1h", 0.5, 0.5, 0.5], ["Te", "2m", 0.2213, 0, 0.633], ["Te", "2n", 0.2792, 0.5, 0.1329]], "relaxed_in": "r²SCAN", "starting_structure": "a calculated one from the Open Quantum Materials Database"}, "values": {"sites": {"Ru": {"Vzz_1e21_V_per_m2": -3.8, "asymmetry": 0.84, "isotope": "101Ru", "quadrupole_coupling_size_MHz": 42.3, "highest_NQR_line_MHz": 11.5}, "Os": {"Vzz_1e21_V_per_m2": -11.3, "asymmetry": 0.52, "Vzz_axis": "along b", "isotope": "189Os", "quadrupole_coupling_size_MHz": 236, "highest_NQR_line_MHz": 123}, "Te1": {"Vzz_1e21_V_per_m2": 31.7, "asymmetry": 0.28}, "Te2": {"Vzz_1e21_V_per_m2": 33.2, "asymmetry": 0.45}}}, "ground_state": {"method": "r²SCAN", "program": "dft", "energy_above_hull_meV_per_atom": 0, "magnetic_order": "none"}, "notes_on_the_results": {"notes": ["By Löwdin's projections in the DFT code, Os's d orbitals hold 7.36 electrons, and dxy + dx²−y² − (dxz + dyz)/2 − dz² is −0.05, with z along the axis of Vzz. These counts move charge from anions to cations, so they compare only between sites with like neighbours, and to about 0.03 electron. A positive imbalance makes Vzz more positive, but uneven p orbitals, which aren't counted, often outweigh it.", "Where the asymmetry is near 1, Vzz's sign and axis say little.", "The remaining notes are on the crystal's structure and ground state.", "Without spin–orbit coupling, a narrow gap in r²SCAN of a compound of Sb, Te, Hg or Tl can be too wide as well as too narrow."]}, "run_times": {"this_property": ["r²SCAN single point with electric field gradients (6 atoms, 280 k-points): 23 s on 4 vCPUs (Intel Xeon).", "r²SCAN single point (6 atoms, 280 k-points): 13 s on 4 vCPUs (AMD EPYC).", "Together these used 2.4 vCPU-minutes."]}}